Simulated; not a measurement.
{"formula": "NiPdSe2", "space_group": "P-1", "property": "magnetic ground state among collinear orders", "method": {"name": "r²SCAN", "program": "dft", "known_error": "On metals of V to Ni other than oxides and halides in our tests, it told rightly whether a magnet has a net moment or is an antiferromagnet in 82 of 96, made strong magnets' net moments 14% too large on average, and gave moments to 13 of 22 that have no magnetic order. Its competing phases and elements may have used any of our builds. Put on one zero, their energies agreed within 0.13 meV per atom in nine of ten, but about one magnetic run in fifty ended in another state."}, "notes": ["The moments are spins alone, and a site's is that within a sphere whose radius is about 0.4 of its atom's shortest bond.", "A label such as Pd2 counts that element's sites, in the structure's order.", "Plain r²SCAN's moments in the antiferromagnetic metals that we tested were about right where the measured ones are large, but 1 to 2 μB too high where those are about 2 μB or less. Plain r²SCAN also gives moments, small or large, to many metals that have no magnetic order."], "caution": "Some of these results are doubtful; see the notes after them.", "structure": {"cell": {"a": 5.145, "b": 5.456, "c": 6.353, "alpha": 87.32, "beta": 69.77, "gamma": 83.14}, "sites": [["Ni", "2i", 0.2339, 0.0837, 0.5211], ["Pd", "1a", 0, 0, 0], ["Pd", "1h", 0.5, 0.5, 0.5], ["Se", "2i", 0.027, 0.7206, 0.695], ["Se", "2i", 0.4489, 0.1653, 0.7828]], "relaxed_in": "r²SCAN", "starting_structure": "a calculated one from the Alexandria database"}, "values": {"magnetic_order": "antiferromagnetic", "kind_of_order_is_decided_in_this_method": true, "net_moment_μB_per_formula_unit": 0.0, "site_moments_μB": {"Ni": [0.97, -0.97], "Pd2": [0.07, -0.07]}, "list_of_orders": [{"order": "the ground state's order (spins opposed in all of the Ni–Ni pairs at 2.71 Å, all at 2.77 Å and none at 4.92 Å)", "energy_meV_per_magnetic_atom": -114}, {"order": "spins opposed in all of the Ni–Ni pairs at 2.71 Å, all at 2.77 Å and all at 4.92 Å", "energy_meV_per_magnetic_atom": -95}, {"order": "spins opposed in all of the Ni–Ni pairs at 2.71 Å, none at 2.77 Å and none at 4.92 Å (0.7 μB on Ni)", "energy_meV_per_magnetic_atom": -25}, {"order": "spins opposed in none of the Ni–Ni pairs at 2.71 Å, all at 2.77 Å and none at 4.92 Å (0.6 μB on Ni)", "energy_meV_per_magnetic_atom": -16.9}, {"order": "parallel spins (0.3 μB on Ni)", "energy_meV_per_magnetic_atom": 0}]}, "ground_state": {"method": "r²SCAN", "program": "dft", "energy_above_hull_meV_per_atom": 105}, "notes_on_the_results": {"notes": ["By their coarse meshes of k-points, the list's energies can be several meV off.", "Spins are opposed in all of the Ni–Ni pairs at 2.71 Å and in all at 2.77 Å.", "This is the lowest state found from 25 collinear starts. The list's distances and energies, per Ni, are from rougher runs with fewer k-points, on one structure close to the final one. With the two compared states relaxed and with the full k-points, this state lies 85 meV per Ni below the state without moments. The list leaves out further states, from −12.3 up.", "The ground state's bands, in r²SCAN, touch or overlap only slightly, and that functional can close a real gap."]}}